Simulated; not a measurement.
{"formula": "AgMgIn4Se8", "space_group": "R3m", "property": "plasma frequency and Fermi velocity", "method": {"name": "r²SCAN+rVV10", "program": "The DFT code and BoltzTraP2 26.3.1", "known_error": "In our tests on 28 metals, its plasma frequencies missed the measured ones by 13% in the median and were mostly too high, most of all in the magnets Fe and FeSn, at 1.7 and 2.6 times the measured."}, "notes": ["BoltzTraP2 interpolated the bands from 489 irreducible k-points. The sums over the Fermi surface are at 300 K, without spin–orbit coupling. The plasma frequency is Drude's, unscreened. All electrons are taken to have one mean free path λ, which isn't calculated. Correlations that make electrons heavier are left out."], "values": {"plasma_frequency_eV": 1.49, "rms_fermi_velocity_1e5_m_per_s": 1.62, "resistivity_times_mean_free_path_1e-16_ohm_m2": 39.2, "lowest_plasma_frequency_eV": 1.42, "highest_plasma_frequency_eV": 1.52, "resistivity_times_mean_free_path_along_best_axis_1e-16_ohm_m2": 38.9, "resistivity_times_mean_free_path_along_worst_axis_1e-16_ohm_m2": 39.7}, "structure": {"cell": {"a": 7.985, "c": 19.447}, "sites": [["Ag", "3a", 0, 0, 0], ["Mg", "3a", 0, 0, 0.3784], ["In", "3a", 0, 0, 0.7612], ["In", "9b", 0.1605, 0.8395, 0.2163], ["Se", "3a", 0, 0, 0.1347], ["Se", "3a", 0, 0, 0.6249], ["Se", "9b", 0.1529, 0.8471, 0.467], ["Se", "9b", 0.1776, 0.8224, 0.964]], "relaxed_in": "r²SCAN+rVV10", "starting_structure": "a calculated one from the Alexandria database"}, "ground_state": {"method": "r²SCAN+rVV10", "program": "dft", "energy_above_hull_meV_per_atom": 51, "magnetic_order": "none"}, "notes_on_the_results": {"notes": ["The plasma frequency is 1.52 eV in the ab plane and 1.42 along c, with a root mean square of 1.49. On their own k-mesh, these sums have 0.83 states per eV and atom at the Fermi level.", "The resistivity times λ is 38.9 × 10⁻¹⁶ Ω m² in the ab plane and 39.7 along c, with a harmonic mean of 39.2."]}, "run_times": {"this_property": ["r²SCAN+rVV10 single point with band energies, 7 runs (14 atoms, 5×5×5 k-mesh): from 11 s (bands at 32 k-points) to 54 s (bands at 320 k-points) on 16 vCPUs (AMD EPYC), summing to 4.5 min.", "BoltzTraP2, band interpolation and Boltzmann transport, 4 runs (14 atoms, 9 bands): from 3 s (32 irreducible k-points) to 5 s (489 irreducible k-points) on 4 vCPUs (AMD EPYC), summing to 15 s.", "Together these used 74 vCPU-minutes."]}}